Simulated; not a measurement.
{"formula": "ZrTe2", "space_group": "P-3m1", "property": "phonon-limited electrical resistivity", "method": {"name": "An attempt at harmonic phonons and their coupling to the electrons by linear response in r²SCAN, without spin–orbit coupling, and then at the Boltzmann equation, whose result our own script scales to the converged plasma energy", "program": "dft"}, "notes": ["The DFT code relaxed the crystal again in r²SCAN, where its volume is 5.3% larger and its cell's proportions change by 3%. Linear response gave its harmonic phonons and their coupling to the electrons, on a mesh that stands for a supercell 12 Å wide. The electrons' smearing of 0.4 eV, with which the phonons were calculated, can hide a weak charge-density wave. For the sums over the Fermi surface, the phonons and their coupling were interpolated onto a much denser mesh.", "The second relaxation and the linear response have no dispersion forces."], "caution": "Some of these results are doubtful; see the notes after them.", "structure": {"cell": {"a": 3.991, "c": 6.723}, "sites": [["Zr", "1a", 0, 0, 0], ["Te", "2d", "1/3", "2/3", 0.2631]], "relaxed_in": "r²SCAN+rVV10", "starting_structure": "a calculated one from the Materials Project"}, "values": {"resistivity_300K_microohm_cm": null}, "ground_state": {"method": "r²SCAN+rVV10", "program": "dft", "energy_above_hull_meV_per_atom": 0, "magnetic_order": "none"}, "notes_on_the_results": {"notes": ["No value is given. It is a semimetal or a poor metal, with a plasma energy of 1.2 eV in r²SCAN, whose few carriers depend too much on the functional and the mesh.", "The run's numbers follow all the same. They may be far off.", "By the Boltzmann equation, phonons give a perfect crystal 216 μΩ cm at 300 K, as the inverse of its mean conductivity. It is 154 in the plane of a and b, and 1117 along c.", "Carriers, in r²SCAN: a plasma energy of 1.23 eV, 0.15 states per eV per atom at the Fermi level, and a root mean square speed of 0.35 × 10⁶ m/s. The plasma energy is a root mean square over directions. It is 1.47 in the plane of a and b, and 0.506 along c. The density of states is averaged over much less than 0.1 eV, and a mean over that range differs from it.", "Scattering: λ = 0.27, and λ_tr = 0.36 with each collision counted by how much it turns the current. Half of λ_tr comes from phonons under 10.4 meV. The lifetime, by Drude's formula, is 14.9 fs.", "In μΩ cm, the resistivity is 1207 λ_tr over the square of the plasma energy in eV, times 0.98 for how fully 300 K excites the phonons, and times 0.77 for the rest: the current favours the states that scatter least, and the bands change within kT of the Fermi level. With only the temperature and the phonons' excitation changed, as in Ziman's formula, it rises by 0.344% per K at 300 K, and falls to 45 μΩ cm at 77 K, where that formula errs high. Half of the resistivity at 77 K comes from phonons under 10.3 meV.", "The mean free path, weighted by the current, is 7.90 nm. A square wire 8 nm wide along the best of three directions at right angles would have 250 μΩ cm, if its walls scatter every electron diffusely. That isn't converged, so it isn't among the values.", "By Drude's formula, the resistivity is scaled from the plasma energy on the Fermi surface's mesh to the converged one. The mean free path isn't scaled, and its change with the mesh isn't given. With an eighth of the points on the mesh for the Fermi surface, the resistivity comes out 22% lower, and changes by up to 23% along single directions, and the wire's differs by 49%. That is usually mostly the coarser mesh's own error, and no error bar. The density of states on the mesh for the Fermi surface is 10% below the converged one, so λ is probably about as much too low. The figure that is given for the states at the Fermi level is the converged one, and not the mesh's. The phonons' own mesh wasn't refined. At q = (0.5, 0, 0) and q = (0.5, 0, 0.5) in the reciprocal axes of the cell that is given, where a distortion would double the primitive cell, the phonons are merely interpolated, so an instability there could be missed.", "The remaining notes are on the crystal's structure and ground state.", "Spin–orbit coupling takes the ground state's density of states at the Fermi level from 0.20 to 0.26 per eV per atom."], "on_the_method": {"known_error": "In our tests it gave 0.35 to 1.6 times the measured resistivities of 37 compounds, and typically 0.85 times. Those runs had passed the checks that this one failed."}}, "run_times": {"this_property": ["r²SCAN single point (3 atoms, 144 k-points): 4 s on 4 vCPUs (AMD EPYC).", "r²SCAN relaxation (3 atoms, 450 k-points, 6 steps): 12 s on 4 vCPUs (AMD EPYC).", "r²SCAN relaxation (3 atoms, 2,890 k-points, 2 steps): 10 s on 16 vCPUs (AMD EPYC).", "r²SCAN DFPT electron–phonon coupling with its ground state, Boltzmann resistivity and Eliashberg equations (3 atoms, 486 k-points, 18-point q-mesh, 9,216-point fine k- and q-mesh): 13 min on 16 vCPUs (AMD EPYC).", "Together these used 3.6 vCPU-hours."]}}